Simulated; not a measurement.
{"formula": "Sc3Zr2In", "space_group": "Pmc2_1", "property": "electric field gradients and quadrupole couplings", "method": {"name": "r²SCAN", "program": "dft", "known_error": "In our tests on 74 crystals, none a known magnet or with a U, 83 quadrupole couplings lay typically 10% from the measured ones, but small ones can be far off, and in four salts with nearly degenerate d orbitals Fe's Mössbauer splittings were mostly 1.6 to 3 times too large."}, "notes": ["The gradients are for atoms at rest. Vzz is the tensor's principal value of largest size. A coupling is the size of eQVzz/h, for the isotope's tabulated quadrupole moment Q (Stone, IAEA, INDC(NDS)-0833, 2021). A site's number counts its element's sites in the structure's order.", "Spin–orbit coupling is left out, which can move the gradients at and beside In. In our tests it moved some heavy elements' by next to nothing, and Bi's in Bi₂Se₃ by over half.", "The gradients are those of the magnetic state, whose order, uneven filling of the orbitals or slight distortion can give a site a gradient or an asymmetry that the structure's symmetry forbids. Where it makes a site's atoms differ, the largest is given. An NQR line leaves out the hyperfine field of that order, which would split it."], "caution": "Some of these results are doubtful; see the notes after them.", "values": {"sites": {"Sc1": {"Vzz_1e21_V_per_m2": -1.36, "asymmetry": 0.97, "isotope": "45Sc", "quadrupole_coupling_size_MHz": 7.22, "highest_NQR_line_MHz": 1.39}, "Sc2": {"Vzz_1e21_V_per_m2": -1.69, "asymmetry": 0.99, "isotope": "45Sc", "quadrupole_coupling_size_MHz": 8.97, "highest_NQR_line_MHz": 1.72}, "Sc3": {"Vzz_1e21_V_per_m2": -2.11, "asymmetry": 0.74, "isotope": "45Sc", "quadrupole_coupling_size_MHz": 11.2, "highest_NQR_line_MHz": 2.27}, "Zr1": {"Vzz_1e21_V_per_m2": -7.3, "asymmetry": 0.79, "isotope": "91Zr", "quadrupole_coupling_size_MHz": 31.1, "highest_NQR_line_MHz": 8.51}, "Zr2": {"Vzz_1e21_V_per_m2": 6.64, "asymmetry": 0.51, "isotope": "91Zr", "quadrupole_coupling_size_MHz": 28.2, "highest_NQR_line_MHz": 8.1}, "In": {"Vzz_1e21_V_per_m2": 12.2, "asymmetry": 0.33, "Vzz_axis": "at 56° to its shortest bond (to Sc)", "isotope": "115In", "quadrupole_coupling_size_MHz": 227, "highest_NQR_line_MHz": 37.5}}}, "structure": {"cell": {"a": 4.98, "b": 9.625, "c": 5.879}, "sites": [["Sc", "2a", 0, 0.074, 0], ["Sc", "2a", 0, 0.2562, 0.4375], ["Sc", "2b", 0.5, 0.4168, 0.2521], ["Zr", "2a", 0, 0.4217, 0.9417], ["Zr", "2b", 0.5, 0.2477, 0.783], ["In", "2b", 0.5, 0.086, 0.3072]], "relaxed_in": "r²SCAN", "starting_structure": "a calculated one from the Alexandria database"}, "ground_state": {"method": "r²SCAN", "program": "dft", "energy_above_hull_meV_per_atom": 106, "magnetic_order": "antiferromagnetic", "kind_of_order_is_decided_in_this_method": false}, "notes_on_the_results": {"notes": ["By Löwdin's projections, In's p orbital along the axis of Vzz holds 0.79 electrons, and the two across it 1.00 each on average. These counts move charge from anions to cations, so they compare only between sites with like neighbours, and to about 0.03 electron. In our tests such counts followed large changes of a gradient, but not always those of about 10%.", "At Sc1, Sc2, Sc3, Zr1 and Zr2, a coarser mesh of k-points may change the gradient by up to a quarter, or by 0.04 × 10²¹ V/m² where it is small.", "Where the asymmetry is near 1, Vzz's sign and axis say little.", "The remaining notes are on the crystal's structure and ground state.", "The magnetic order is undecided, since the lowest states are too close to rank with confidence. DFT often gives a metal weak moments that the real one lacks, so this one's may not be real."]}, "run_times": {"this_property": ["r²SCAN single point with electric field gradients, 2 runs (24 atoms, spin-polarised): 3.6 min (168 k-points) and 5.4 min (360 k-points) on 16 vCPUs (AMD EPYC).", "r²SCAN single point (24 atoms, 168 k-points, spin-polarised): 6.2 min on 16 vCPUs (Intel Xeon).", "Together these used 4.1 vCPU-hours."]}}